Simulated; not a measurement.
{"formula": "TiV5C6", "space_group": "C2/m", "property": "plasma frequency and Fermi velocity", "method": {"name": "r²SCAN", "program": "The DFT code and BoltzTraP2 26.3.1", "known_error": "In our tests on 28 metals, its plasma frequencies missed the measured ones by 13% in the median and were mostly too high, most of all in the magnets Fe and FeSn, at 1.7 and 2.6 times the measured."}, "notes": ["BoltzTraP2 interpolated the bands from 4057 irreducible k-points. The sums over the Fermi surface are at 300 K, without spin–orbit coupling. The plasma frequency is Drude's, unscreened. All electrons are taken to have one mean free path λ, which isn't calculated. Correlations that make electrons heavier are left out."], "values": {"plasma_frequency_eV": 4.71, "rms_fermi_velocity_1e5_m_per_s": 3.86, "resistivity_times_mean_free_path_1e-16_ohm_m2": 9.01, "lowest_plasma_frequency_eV": 4.16, "highest_plasma_frequency_eV": 5.04, "resistivity_times_mean_free_path_along_best_axis_1e-16_ohm_m2": 7.86, "resistivity_times_mean_free_path_along_worst_axis_1e-16_ohm_m2": 11.2}, "structure": {"cell": {"a": 5.111, "b": 8.851, "c": 5.111, "beta": 109.48}, "sites": [["Ti", "2a", 0, 0, 0], ["V", "2d", 0, 0.5, 0.5], ["V", "4g", 0, 0.3337, 0], ["V", "4h", 0, 0.166, 0.5], ["C", "4i", 0.2534, 0, 0.7491], ["C", "8j", 0.2469, 0.3316, 0.7459]], "relaxed_in": "r²SCAN", "starting_structure": "a calculated one from the Alexandria database"}, "ground_state": {"method": "r²SCAN", "program": "dft", "energy_above_hull_meV_per_atom": 60, "magnetic_order": "none"}, "notes_on_the_results": {"notes": ["The plasma frequency is 5.04 eV at 8° from [101], 4.90 along b and 4.16 at 8° from [10−1], with a root mean square of 4.71. On their own k-mesh, these sums have 0.52 states per eV and atom at the Fermi level.", "The resistivity times λ is 7.86 × 10⁻¹⁶ Ω m² at 9° from [101], 8.61 along b and 11.2 at 9° from [10−1], with a harmonic mean of 9.01."]}, "run_times": {"this_property": ["r²SCAN single point with band energies, 9 runs (12 atoms, 8×8×8 k-mesh): from 9 s (bands at 320 k-points) to 29 s (bands at 1,550 k-points) on 16 vCPUs (AMD EPYC), summing to 2.6 min.", "BoltzTraP2, band interpolation and Boltzmann transport, 3 runs (12 atoms, 6 bands): from 6 s (205 irreducible k-points) to 19 s (1,550 irreducible k-points) on 4 vCPUs (AMD EPYC), summing to 32 s.", "BoltzTraP2, band interpolation and Boltzmann transport (12 atoms, 6 bands, 4,057 irreducible k-points): 38 s on 32 vCPUs (Intel Xeon).", "Together these used 64 vCPU-minutes."]}}